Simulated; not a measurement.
{"formula": "C4H12AgNSe5", "space_group": "Cc", "property": "electric field gradients and quadrupole couplings", "method": {"name": "r²SCAN+rVV10", "program": "dft", "known_error": "In our tests on 74 crystals, 83 quadrupole couplings of various elements lay typically 10% from the measured ones, and within 25% four times in five, though small ones can be far off."}, "notes": ["The gradients are for atoms at rest. Vzz is the tensor's principal value of largest size. A coupling is the size of eQVzz/h, for the isotope's tabulated quadrupole moment Q (Stone, IAEA, INDC(NDS)-0833, 2021). A site's number counts its element's sites in the structure's order.", "Our tests had no ²H, and no ¹⁴N in a molecule. Where water or a CH₃, NH₃ or NH₄ group turns, a measured coupling is an average, and can be far smaller.", "The remaining notes are on the crystal's structure and ground state.", "r²SCAN+rVV10 puts Cu's and Ag's filled d levels too high, so such a compound's gap is typically 0.6 to 1.1 eV too narrow, and can close."], "structure": {"cell": {"a": 11.196, "b": 18.442, "c": 7.407, "beta": 125.62}, "sites": [["Ag", "4a", -0.0115, 0.0174, -0.0124], ["C", "4a", 0.0475, 0.3138, 0.0404], ["C", "4a", 0.0638, 0.3145, 0.7261], ["C", "4a", 0.0893, 0.4275, 0.9175], ["C", "4a", 0.2827, 0.3358, 0.1015], ["N", "4a", 0.1208, 0.3481, 0.946], ["H", "4a", 0.07, 0.2558, 0.0564], ["H", "4a", 0.0858, 0.2564, 0.7512], ["H", "4a", 0.0928, 0.338, 0.2025], ["H", "4a", 0.1209, 0.3392, 0.6626], ["H", "4a", 0.1363, 0.4509, 0.0809], ["H", "4a", 0.1411, 0.4509, 0.844], ["H", "4a", 0.3018, 0.2775, 0.112], ["H", "4a", 0.3214, 0.3579, 0.2633], ["H", "4a", 0.3365, 0.3629, 0.0364], ["H", "4a", 0.4299, 0.1758, 0.4271], ["H", "4a", 0.4462, 0.1749, 0.1146], ["H", "4a", 0.4705, 0.0651, 0.3095], ["Se", "4a", 0.1714, 0.1191, 0.0222], ["Se", "4a", 0.2102, 0.1512, 0.541], ["Se", "4a", 0.223, 0.065, 0.789], ["Se", "4a", 0.3416, 0.432, 0.6363], ["Se", "4a", 0.4594, 0.3205, 0.7958]], "relaxed_in": "r²SCAN+rVV10", "starting_structure": "a calculated one from the Materials Project"}, "values": {"sites": {"Ag": {"Vzz_1e21_V_per_m2": 6.11, "asymmetry": 0.18}, "C1": {"Vzz_1e21_V_per_m2": 4.14, "asymmetry": 0.1}, "C2": {"Vzz_1e21_V_per_m2": 4.15, "asymmetry": 0.06}, "C3": {"Vzz_1e21_V_per_m2": 4.02, "asymmetry": 0.11}, "C4": {"Vzz_1e21_V_per_m2": 4.16, "asymmetry": 0.07}, "N": {"Vzz_1e21_V_per_m2": -0.189, "asymmetry": 0.74, "Vzz_axis": "at 22° to its shortest bond (to C)", "isotope": "14N", "quadrupole_coupling_size_MHz": 0.094, "highest_NQR_line_MHz": 0.088}, "H1": {"Vzz_1e21_V_per_m2": 2.67, "asymmetry": 0.07, "isotope": "2H", "quadrupole_coupling_size_MHz": 0.185, "highest_NQR_line_MHz": 0.142}, "H2": {"Vzz_1e21_V_per_m2": 2.63, "asymmetry": 0.09, "isotope": "2H", "quadrupole_coupling_size_MHz": 0.182, "highest_NQR_line_MHz": 0.14}, "H3": {"Vzz_1e21_V_per_m2": 2.7, "asymmetry": 0.09, "isotope": "2H", "quadrupole_coupling_size_MHz": 0.186, "highest_NQR_line_MHz": 0.144}, "H4": {"Vzz_1e21_V_per_m2": 2.68, "asymmetry": 0.09, "isotope": "2H", "quadrupole_coupling_size_MHz": 0.185, "highest_NQR_line_MHz": 0.143}, "H5": {"Vzz_1e21_V_per_m2": 2.71, "asymmetry": 0.08, "isotope": "2H", "quadrupole_coupling_size_MHz": 0.188, "highest_NQR_line_MHz": 0.145}, "H6": {"Vzz_1e21_V_per_m2": 2.7, "asymmetry": 0.08, "isotope": "2H", "quadrupole_coupling_size_MHz": 0.187, "highest_NQR_line_MHz": 0.144}, "H7": {"Vzz_1e21_V_per_m2": 2.71, "asymmetry": 0.09, "isotope": "2H", "quadrupole_coupling_size_MHz": 0.187, "highest_NQR_line_MHz": 0.145}, "H8": {"Vzz_1e21_V_per_m2": 2.66, "asymmetry": 0.08, "isotope": "2H", "quadrupole_coupling_size_MHz": 0.184, "highest_NQR_line_MHz": 0.142}, "H9": {"Vzz_1e21_V_per_m2": 2.69, "asymmetry": 0.08, "isotope": "2H", "quadrupole_coupling_size_MHz": 0.186, "highest_NQR_line_MHz": 0.143}, "H10": {"Vzz_1e21_V_per_m2": 2.63, "asymmetry": 0.08, "isotope": "2H", "quadrupole_coupling_size_MHz": 0.182, "highest_NQR_line_MHz": 0.14}, "H11": {"Vzz_1e21_V_per_m2": 2.66, "asymmetry": 0.08, "isotope": "2H", "quadrupole_coupling_size_MHz": 0.184, "highest_NQR_line_MHz": 0.142}, "H12": {"Vzz_1e21_V_per_m2": 2.61, "asymmetry": 0.08, "isotope": "2H", "quadrupole_coupling_size_MHz": 0.18, "highest_NQR_line_MHz": 0.139}, "Se1": {"Vzz_1e21_V_per_m2": 57.5, "asymmetry": 0.33}, "Se2": {"Vzz_1e21_V_per_m2": -55.5, "asymmetry": 0.44}, "Se3": {"Vzz_1e21_V_per_m2": -50.8, "asymmetry": 0.51}, "Se4": {"Vzz_1e21_V_per_m2": 51.3, "asymmetry": 0.13}, "Se5": {"Vzz_1e21_V_per_m2": -61.5, "asymmetry": 0.43}}}, "ground_state": {"method": "r²SCAN+rVV10", "program": "dft", "energy_above_hull_meV_per_atom": 89, "magnetic_order": "none"}, "notes_on_the_results": {"notes": ["By Löwdin's projections, N's p orbital along the axis of Vzz holds 1.23 electrons, and the two across it 1.22 each on average. These counts move charge from anions to cations, so they compare only between sites with like neighbours, and to about 0.03 electron. In our tests an imbalance of under 0.2 electron followed the gradient poorly."]}, "run_times": {"this_property": ["r²SCAN+rVV10 single point with electric field gradients (46 atoms, 60 k-points): 34 s on 16 vCPUs (AMD EPYC).", "r²SCAN+rVV10 single point (46 atoms, 60 k-points): 58 s on 16 vCPUs (Intel Xeon).", "Together these used 25 vCPU-minutes."]}}